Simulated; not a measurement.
{"formula": "La2AgInS5", "space_group": "Cmc2_1", "property": "effective masses", "method": {"name": "r²SCAN without spin–orbit coupling or phonons, as the bare bands' conductivity masses, averaged over each edge's carriers at 300 K", "program": "The DFT code and BoltzTraP2 26.3.1", "known_error": "In our tests against HSE06 with spin–orbit coupling, r²SCAN's mean masses were 8% off for the electrons of 12 semiconductors and 13% off for the holes of nine, which were mostly too light."}, "notes": ["A carrier's mass is the harmonic mean over directions.", "The distance to the next band is the least at one k-point, among the states within 0.1 eV of the edge.", "The remaining notes are on the crystal's structure and ground state.", "r²SCAN puts Cu's and Ag's filled d levels too high, so such a compound's gap is typically 0.6 to 1.1 eV too narrow, and can close."], "structure": {"cell": {"a": 4.091, "b": 17.466, "c": 11.437}, "sites": [["Ag", "4a", 0, 0.2283, 0], ["La", "4a", 0, 0.1166, 0.2901], ["La", "4a", 0, 0.1264, 0.67], ["In", "4a", 0, 0.4131, 0.4665], ["S", "4a", 0, 0.0313, 0.0553], ["S", "4a", 0, 0.3, 0.3269], ["S", "4a", 0, 0.3071, 0.6462], ["S", "4a", 0, 0.3691, 0.9837], ["S", "4a", 0, 0.4872, 0.2716]], "relaxed_in": "r²SCAN", "starting_structure": "a calculated one from the Alexandria database"}, "values": {"electron_mass_mₑ": 0.54, "electron_masses_by_direction_mₑ": {"along a": 0.4, "along c": 0.48, "along b": 0.98}, "electron_density_of_states_mass_mₑ": 0.51, "effective_density_of_conduction_states_at_300_K_per_cm3": 9.1e+18, "conduction_bottom_at": "Γ", "distance_to_the_next_conduction_band_eV": 0.16, "hole_mass_mₑ": 1.2, "hole_masses_by_direction_mₑ": {"along b": 0.65, "along a": 1.9, "along c": 2.0}, "hole_density_of_states_mass_mₑ": 1.2, "effective_density_of_valence_states_at_300_K_per_cm3": 3.4e+19, "valence_top_at": "Γ", "distance_to_the_next_valence_band_eV": 0.13}, "ground_state": {"method": "r²SCAN", "program": "dft", "energy_above_hull_meV_per_atom": 34, "magnetic_order": "none"}, "run_times": {"this_property": ["r²SCAN single point with band energies, 6 runs (18 atoms, 24 k-points): from 15 s (bands at 34 k-points) to 73 s (bands at 320 k-points) on 16 vCPUs (AMD EPYC), summing to 5.0 min.", "BoltzTraP2, band interpolation and Boltzmann transport (18 atoms, 8 bands, 484 irreducible k-points): 10 s on 4 vCPUs (Intel Xeon).", "Together these used 81 vCPU-minutes."]}}